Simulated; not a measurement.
{"formula": "Ba6Ag2Ga", "space_group": "Fmmm", "property": "plasma frequency and Fermi velocity", "method": {"name": "r²SCAN+rVV10", "program": "The DFT code and BoltzTraP2 26.3.1", "known_error": "In our tests on 28 metals, its plasma frequencies missed the measured ones by 13% in the median and were mostly too high, most of all in the magnets Fe and FeSn, at 1.7 and 2.6 times the measured."}, "notes": ["BoltzTraP2 interpolated the bands from 790 irreducible k-points. The sums over the Fermi surface are at 300 K, without spin–orbit coupling. The plasma frequency is Drude's, unscreened. All electrons are taken to have one mean free path λ, which isn't calculated. Correlations that make electrons heavier are left out.", "These are the figures of the magnetic order that is given, and can change much with that order."], "caution": "The crystal's structure or ground state is in some doubt; see the notes after the results.", "structure": {"cell": {"a": 5.816, "b": 15.251, "c": 17.374}, "sites": [["Ba", "8h", 0, 0.3749, 0], ["Ba", "16m", 0, 0.1252, 0.1653], ["Ag", "8i", 0, 0, 0.3342], ["Ga", "4a", 0, 0, 0]], "relaxed_in": "r²SCAN+rVV10", "starting_structure": "a calculated one from the Alexandria database"}, "values": {"plasma_frequency_eV": 2.54, "rms_fermi_velocity_1e5_m_per_s": 3.37, "resistivity_times_mean_free_path_1e-16_ohm_m2": 27.5, "lowest_plasma_frequency_eV": 2.39, "highest_plasma_frequency_eV": 2.78, "resistivity_times_mean_free_path_along_best_axis_1e-16_ohm_m2": 23.1, "resistivity_times_mean_free_path_along_worst_axis_1e-16_ohm_m2": 30.7, "spin_polarisation_of_current_percent": 2}, "ground_state": {"method": "r²SCAN+rVV10", "program": "dft", "energy_above_hull_meV_per_atom": 0, "magnetic_order": "ferromagnetic", "kind_of_order_is_decided_in_this_method": false}, "notes_on_the_results": {"notes": ["The plasma frequency is 2.78 eV along a, 2.42 along c and 2.39 along b, with a root mean square of 2.54.", "The resistivity times λ is 23.1 × 10⁻¹⁶ Ω m² along a, 30.1 along c and 30.7 along b, with a harmonic mean of 27.5.", "The mean plasma frequency is 1.77 eV for the spin of the positive moments and 1.81 eV for the spin of the negative moments, which add in squares. In these sums the two spins have 0.47 and 0.45 states per eV and atom, with root-mean-square velocities of 3.30 and 3.44 × 10⁵ m/s. With one relaxation time, the current's spin polarisation is 2%, in favour of the spin of the negative moments.", "The remaining notes are on the crystal's structure and ground state.", "The magnetic order is undecided, since no order with opposed spins was tried. DFT often gives a metal weak moments that the real one lacks, so this one's may not be real."]}, "run_times": {"this_property": ["r²SCAN+rVV10 single point with band energies, 7 runs (9 atoms, 324 k-points, spin-polarised): from 49 s (bands at 44 k-points) to 1.9 min (bands at 790 k-points) on 16 vCPUs (AMD EPYC), summing to 9.5 min.", "BoltzTraP2, band interpolation and Boltzmann transport, 4 runs (9 atoms): from 4 s (13 bands, 44 irreducible k-points) to 11 s (14 bands, 790 irreducible k-points) on 4 vCPUs (AMD EPYC), summing to 25 s.", "Together these used 2.6 vCPU-hours."]}}